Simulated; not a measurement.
{"material": "Ge₀.₉₆₈₇₅Sn₀.₀₃₁₂₅/Si₀.₇₁₈₇₅Ge₀.₂₅Sn₀.₀₃₁₂₅ on Ge(001)", "family": "junctions of silicon, germanium and tin", "design": {"substrate": "Ge", "face": "001", "first": "Ge0.96875Sn0.03125", "second": "Si0.71875Ge0.25Sn0.03125"}, "junction": "Ge₀.₉₆₈₇₅Sn₀.₀₃₁₂₅/Si₀.₇₁₈₇₅Ge₀.₂₅Sn₀.₀₃₁₂₅ on Ge(001)", "substrate": "Ge", "face": "001", "method": "VASP. Each layer is strained to the substrate's lattice and relaxed in r²SCAN+rVV10. Its band edges are HSE06's, plus the shift that spin–orbit coupling gives the valence edge in r²SCAN. A superlattice of the two, relaxed in r²SCAN, lines them up. An alloy's conduction edge is the centre of its lowest unfolded valley. Its valence edge comes from the centre of its cell's three top levels, split again by the standard three-band formula, with its parents' calculated splitting under this strain and the cell's own strength of spin–orbit coupling.", "check_against_measurements": {"summary": "Against 19 measured junctions on (001), the barrier for holes missed by 0.10 eV on average, which passed narrowly. Most were measured by only one laboratory each, 17 have pure silicon as one side, and only three differ in tin, by up to 10%. The four barriers for electrons all join silicon to alloys with at most 35% germanium, so those in germanium-rich or tin alloys are unchecked, as are junctions of germanium with its tin alloys, the (110) face and the gaps.", "properties": {"barrier for holes": {"bar": "met", "least_change_taken_as_resolved": "0.2 eV"}, "barrier for electrons": {"bar": "missed, with only four measured junctions against the six needed, though those were 0.05 eV off on average", "least_change_taken_as_resolved": "0.2 eV"}}}, "limits": "The atoms are at rest and the interfaces abrupt. Each layer is taken as coherent and uniform, whether or not it could be grown so. This method's gaps are mostly too small, by up to about 0.3 eV in cubic III–V compounds, 0.5 in cubic II–VI ones and 0.9 in ZnO, so it can close a narrow gap that is really open. Against the centre of the top levels in cells of 256 atoms, in r²SCAN without spin–orbit coupling, an alloy's valence edge was mostly within 0.04 eV, but up to 0.12 too low in alloys of very unlike anions, whose highest, partly localised level lay up to 0.18 above it. The small cell also mixes the valleys, so the conduction edge can lie 0.3 eV above the cell's lowest level, and is then uncertain by about 0.1.", "definition": "A barrier is the step in energy that a carrier meets in passing from the first layer into the second, as the mean of the superlattice's two interfaces. For electrons it is the second layer's conduction edge less the first's, and for holes the first layer's valence edge less the second's.", "barriers_eV": {"HSE06": {"electrons": -0.463, "holes": 0.366}, "HSE06 with spin–orbit coupling": {"electrons": -0.463, "holes": 0.457}}, "alignment_as_calculated": "of type II, with electrons in the second layer and holes in the first, whose edges lie 0.15 eV apart (within the method's error of touching)", "first_layer": {"material": "Ge0.96875Sn0.03125", "cell": "one special quasirandom structure of 32 atoms", "unstrained_a_by_Vegards_law_A": 5.678, "mean_strain_in_plane_percent": -0.49, "strain_along_growth_axis_percent": 0.44, "mean_tensile_stress_in_plane_GPa": -0.8, "mean_bond_lengths_A": {"Ge–Ge": 2.447, "Ge–Sn": 2.568}, "band_gap_eV": {"HSE06": 0.716, "HSE06 with spin–orbit coupling": 0.614}, "HSE06_valleys_above_conduction_edge_eV": {"L": [0.0, 0.0, 0.0, 0.0], "Γ": [0.02], "Δ": [0.24, 0.24, 0.32], "X": [0.41, 0.41, 0.48]}, "splitting_of_top_two_valence_bands_from_its_parents_under_this_strain_eV": 0.046, "small_cells_own_highest_level_above_the_valence_edge_eV": 0.006, "structure_before_relaxing": {"cell_A": [[7.99, 0.0, 0.0], [0.0, 7.99, 0.0], [0.0, 0.0, 11.409]], "symbols": ["Ge", "Ge", "Ge", "Ge", "Ge", "Ge", "Ge", "Ge", "Ge", "Ge", "Ge", "Ge", "Ge", "Ge", "Ge", "Ge", "Ge", "Ge", "Ge", "Ge", "Ge", "Ge", "Ge", "Ge", "Ge", "Ge", "Ge", "Ge", "Ge", "Sn", "Ge", "Ge"], "positions_A": [[0.0, 0.0, 0.713], [1.998, 0.0, 2.139], [1.998, 1.998, 3.565], [0.0, 1.998, 4.991], [0.0, 0.0, 6.418], [1.998, 0.0, 7.844], [1.998, 1.998, 9.27], [0.0, 1.998, 10.696], [0.0, 3.995, 0.713], [1.998, 3.995, 2.139], [1.998, 5.993, 3.565], [0.0, 5.993, 4.991], [0.0, 3.995, 6.418], [1.998, 3.995, 7.844], [1.998, 5.993, 9.27], [0.0, 5.993, 10.696], [3.995, 0.0, 0.713], [5.993, 0.0, 2.139], [5.993, 1.998, 3.565], [3.995, 1.998, 4.991], [3.995, 0.0, 6.418], [5.993, 0.0, 7.844], [5.993, 1.998, 9.27], [3.995, 1.998, 10.696], [3.995, 3.995, 0.713], [5.993, 3.995, 2.139], [5.993, 5.993, 3.565], [3.995, 5.993, 4.991], [3.995, 3.995, 6.418], [5.993, 3.995, 7.844], [5.993, 5.993, 9.27], [3.995, 5.993, 10.696]]}, "structure_after_relaxing": {"cell_A": [[7.99, 0.0, 0.0], [0.0, 7.99, 0.0], [0.0, 0.0, 11.406]], "symbols": ["Ge", "Ge", "Ge", "Ge", "Ge", "Ge", "Ge", "Ge", "Ge", "Ge", "Ge", "Ge", "Ge", "Ge", "Ge", "Ge", "Ge", "Ge", "Ge", "Ge", "Ge", "Ge", "Ge", "Ge", "Ge", "Ge", "Ge", "Ge", "Ge", "Sn", "Ge", "Ge"], "positions_A": [[0.017, 0.0, 0.736], [1.998, -0.0, 2.139], [1.998, 1.981, 3.542], [0.016, 1.981, 4.967], [0.001, 0.0, 6.42], [1.998, 0.0, 7.842], [1.998, 1.997, 9.264], [0.016, 1.981, 10.717], [0.0, 3.995, 0.714], [1.998, 3.995, 2.138], [1.998, 6.009, 3.542], [0.016, 6.009, 4.967], [0.085, 3.995, 6.338], [1.998, 3.995, 7.833], [1.998, 5.993, 9.264], [0.016, 6.009, 10.717], [3.978, -0.0, 0.735], [5.993, 0.0, 2.139], [5.993, 1.997, 3.564], [3.979, 1.981, 4.967], [3.995, 0.0, 6.42], [5.993, -0.0, 7.851], [5.993, 1.913, 9.345], [3.979, 1.981, 10.717], [3.995, 3.995, 0.714], [5.993, 3.995, 2.139], [5.993, 5.993, 3.564], [3.979, 6.009, 4.967], [3.911, 3.995, 6.338], [5.993, 3.995, 7.842], [5.993, 6.077, 9.345], [3.979, 6.009, 10.717]]}}, "second_layer": {"material": "Si0.71875Ge0.25Sn0.03125", "cell": "one special quasirandom structure of 32 atoms", "unstrained_a_by_Vegards_law_A": 5.521, "mean_strain_in_plane_percent": 2.34, "strain_along_growth_axis_percent": -1.95, "mean_tensile_stress_in_plane_GPa": 3.9, "mean_bond_lengths_A": {"Ge–Ge": 2.467, "Ge–Sn": 2.581, "Si–Ge": 2.422, "Si–Si": 2.384, "Si–Sn": 2.55}, "band_gap_eV": {"HSE06": 0.619, "HSE06 with spin–orbit coupling": 0.608}, "HSE06_valleys_above_conduction_edge_eV": {"Δ": [0.41, 0.41, 0.0], "X": [0.48, 0.51, 0.16], "L": [0.75, 0.75, 0.74, 0.73], "Γ": [1.89]}, "splitting_of_top_two_valence_bands_from_its_parents_under_this_strain_eV": 0.265, "small_cells_own_highest_level_above_the_valence_edge_eV": -0.022, "structure_before_relaxing": {"cell_A": [[7.99, 0.0, 0.0], [0.0, 7.99, 0.0], [0.0, 0.0, 10.805]], "symbols": ["Si", "Si", "Ge", "Ge", "Si", "Ge", "Sn", "Si", "Si", "Si", "Si", "Si", "Si", "Si", "Si", "Si", "Si", "Si", "Ge", "Si", "Ge", "Si", "Si", "Si", "Ge", "Si", "Si", "Si", "Ge", "Ge", "Si", "Si"], "positions_A": [[0.0, 0.0, 0.675], [1.998, 0.0, 2.026], [1.998, 1.998, 3.377], [0.0, 1.998, 4.727], [0.0, 0.0, 6.078], [1.998, 0.0, 7.428], [1.998, 1.998, 8.779], [0.0, 1.998, 10.13], [0.0, 3.995, 0.675], [1.998, 3.995, 2.026], [1.998, 5.993, 3.377], [0.0, 5.993, 4.727], [0.0, 3.995, 6.078], [1.998, 3.995, 7.428], [1.998, 5.993, 8.779], [0.0, 5.993, 10.13], [3.995, 0.0, 0.675], [5.993, 0.0, 2.026], [5.993, 1.998, 3.377], [3.995, 1.998, 4.727], [3.995, 0.0, 6.078], [5.993, 0.0, 7.428], [5.993, 1.998, 8.779], [3.995, 1.998, 10.13], [3.995, 3.995, 0.675], [5.993, 3.995, 2.026], [5.993, 5.993, 3.377], [3.995, 5.993, 4.727], [3.995, 3.995, 6.078], [5.993, 3.995, 7.428], [5.993, 5.993, 8.779], [3.995, 5.993, 10.13]]}, "structure_after_relaxing": {"cell_A": [[7.99, 0.0, 0.0], [0.0, 7.99, 0.0], [0.0, 0.0, 10.826]], "symbols": ["Si", "Si", "Ge", "Ge", "Si", "Ge", "Sn", "Si", "Si", "Si", "Si", "Si", "Si", "Si", "Si", "Si", "Si", "Si", "Ge", "Si", "Ge", "Si", "Si", "Si", "Ge", "Si", "Si", "Si", "Ge", "Ge", "Si", "Si"], "positions_A": [[-0.016, -0.025, 0.701], [1.998, -0.028, 1.999], [2.013, 1.99, 3.351], [0.001, 1.995, 4.774], [-0.04, -0.05, 6.075], [1.971, -0.12, 7.375], [1.985, 2.018, 8.82], [-0.115, 1.995, 10.269], [-0.023, 4.017, 0.702], [1.974, 4.022, 2.019], [1.987, 6.0, 3.367], [-0.022, 5.999, 4.704], [0.007, 4.05, 6.074], [1.975, 4.12, 7.379], [1.991, 5.975, 8.822], [-0.004, 5.993, 10.162], [4.012, -0.029, 0.691], [5.993, -0.052, 2.026], [5.977, 1.996, 3.353], [3.994, 1.999, 4.723], [4.038, -0.024, 6.051], [6.02, -0.011, 7.471], [6.006, 1.968, 8.83], [4.11, 1.969, 10.232], [4.02, 4.022, 0.692], [6.018, 4.042, 2.048], [6.0, 5.991, 3.373], [4.012, 5.995, 4.657], [3.987, 4.024, 6.049], [6.016, 4.005, 7.477], [6.0, 6.021, 8.828], [3.999, 6.017, 10.128]]}}, "superlattice_before_relaxing": {"cell_A": [[7.99, 0.0, 0.0], [0.0, 7.99, 0.0], [0.0, 0.0, 33.349]], "symbols": ["Ge", "Ge", "Ge", "Ge", "Ge", "Ge", "Ge", "Ge", "Ge", "Ge", "Ge", "Ge", "Ge", "Ge", "Ge", "Ge", "Ge", "Ge", "Ge", "Ge", "Ge", "Ge", "Ge", "Ge", "Ge", "Ge", "Ge", "Ge", "Ge", "Sn", "Ge", "Ge", "Ge", "Ge", "Ge", "Ge", "Ge", "Ge", "Ge", "Ge", "Ge", "Ge", "Ge", "Ge", "Ge", "Ge", "Ge", "Ge", "Si", "Si", "Ge", "Ge", "Si", "Ge", "Sn", "Si", "Si", "Si", "Si", "Si", "Si", "Si", "Si", "Si", "Si", "Si", "Ge", "Si", "Ge", "Si", "Si", "Si", "Ge", "Si", "Si", "Si", "Ge", "Ge", "Si", "Si", "Si", "Si", "Ge", "Ge", "Si", "Si", "Si", "Si", "Si", "Si", "Ge", "Si", "Ge", "Si", "Si", "Si"], "positions_A": [[0.017, 0.0, 0.736], [1.998, 0.0, 2.139], [1.998, 1.981, 3.542], [0.016, 1.981, 4.967], [0.001, 0.0, 6.42], [1.998, 0.0, 7.842], [1.998, 1.997, 9.264], [0.016, 1.981, 10.717], [0.0, 3.995, 0.714], [1.998, 3.995, 2.138], [1.998, 6.009, 3.542], [0.016, 6.009, 4.967], [0.085, 3.995, 6.338], [1.998, 3.995, 7.833], [1.998, 5.993, 9.264], [0.016, 6.009, 10.717], [3.978, 0.0, 0.735], [5.993, 0.0, 2.139], [5.993, 1.997, 3.564], [3.979, 1.981, 4.967], [3.995, 0.0, 6.42], [5.993, 7.99, 7.851], [5.993, 1.913, 9.345], [3.979, 1.981, 10.717], [3.995, 3.995, 0.714], [5.993, 3.995, 2.139], [5.993, 5.993, 3.564], [3.979, 6.009, 4.967], [3.911, 3.995, 6.338], [5.993, 3.995, 7.842], [5.993, 6.077, 9.345], [3.979, 6.009, 10.717], [0.017, 0.0, 12.142], [1.998, 0.0, 13.545], [1.998, 1.981, 14.948], [0.016, 1.981, 16.374], [0.0, 3.995, 12.12], [1.998, 3.995, 13.545], [1.998, 6.009, 14.948], [0.016, 6.009, 16.374], [3.978, 0.0, 12.142], [5.993, 0.0, 13.545], [5.993, 1.997, 14.97], [3.979, 1.981, 16.374], [3.995, 3.995, 12.12], [5.993, 3.995, 13.545], [5.993, 5.993, 14.97], [3.979, 6.009, 16.374], [7.975, 7.966, 17.811], [1.998, 7.962, 19.108], [2.013, 1.99, 20.46], [0.001, 1.995, 21.883], [7.95, 7.941, 23.185], [1.971, 7.87, 24.485], [1.985, 2.018, 25.93], [7.875, 1.995, 27.379], [7.967, 4.017, 17.811], [1.974, 4.022, 19.129], [1.987, 6.0, 20.476], [7.968, 5.999, 21.814], [0.007, 4.05, 23.184], [1.975, 4.12, 24.489], [1.991, 5.975, 25.932], [7.986, 5.993, 27.271], [4.012, 7.961, 17.801], [5.993, 7.938, 19.136], [5.977, 1.996, 20.463], [3.994, 1.999, 21.833], [4.038, 7.967, 23.16], [6.02, 7.979, 24.58], [6.006, 1.968, 25.939], [4.11, 1.969, 27.341], [4.02, 4.022, 17.801], [6.018, 4.042, 19.157], [6.0, 5.991, 20.483], [4.012, 5.995, 21.766], [3.987, 4.024, 23.159], [6.016, 4.005, 24.587], [6.0, 6.021, 25.937], [3.999, 6.017, 27.238], [7.975, 7.966, 28.637], [1.998, 7.962, 29.935], [2.013, 1.99, 31.287], [0.001, 1.995, 32.71], [7.967, 4.017, 28.638], [1.974, 4.022, 29.955], [1.987, 6.0, 31.303], [7.968, 5.999, 32.64], [4.012, 7.961, 28.627], [5.993, 7.938, 29.962], [5.977, 1.996, 31.289], [3.994, 1.999, 32.659], [4.02, 4.022, 28.628], [6.018, 4.042, 29.984], [6.0, 5.991, 31.309], [4.012, 5.995, 32.593]]}, "superlattice_after_relaxing": {"cell_A": [[7.99, 0.0, 0.0], [0.0, 7.99, 0.0], [0.0, 0.0, 33.349]], "symbols": ["Ge", "Ge", "Ge", "Ge", "Ge", "Ge", "Ge", "Ge", "Ge", "Ge", "Ge", "Ge", "Ge", "Ge", "Ge", "Ge", "Ge", "Ge", "Ge", "Ge", "Ge", "Ge", "Ge", "Ge", "Ge", "Ge", "Ge", "Ge", "Ge", "Sn", "Ge", "Ge", "Ge", "Ge", "Ge", "Ge", "Ge", "Ge", "Ge", "Ge", "Ge", "Ge", "Ge", "Ge", "Ge", "Ge", "Ge", "Ge", "Si", "Si", "Ge", "Ge", "Si", "Ge", "Sn", "Si", "Si", "Si", "Si", "Si", "Si", "Si", "Si", "Si", "Si", "Si", "Ge", "Si", "Ge", "Si", "Si", "Si", "Ge", "Si", "Si", "Si", "Ge", "Ge", "Si", "Si", "Si", "Si", "Ge", "Ge", "Si", "Si", "Si", "Si", "Si", "Si", "Ge", "Si", "Ge", "Si", "Si", "Si"], "positions_A": [[-0.004, -0.037, 0.7], [2.006, -0.009, 2.081], [1.999, 1.97, 3.506], [0.018, 1.977, 4.944], [0.0, 0.001, 6.412], [1.997, 0.002, 7.841], [1.997, 1.998, 9.268], [0.02, 1.981, 10.728], [0.004, 4.028, 0.707], [2.004, 4.002, 2.125], [2.007, 6.018, 3.522], [0.019, 6.013, 4.951], [0.086, 3.993, 6.324], [1.997, 3.994, 7.828], [1.998, 5.993, 9.267], [0.02, 6.01, 10.73], [3.999, -0.008, 0.663], [5.984, -0.012, 2.118], [5.991, 1.995, 3.536], [3.977, 1.977, 4.947], [3.995, 0.003, 6.417], [5.994, 7.992, 7.853], [5.993, 1.912, 9.356], [3.975, 1.979, 10.731], [3.991, 4.0, 0.68], [5.987, 4.005, 2.121], [5.985, 5.993, 3.557], [3.977, 6.012, 4.965], [3.91, 3.991, 6.329], [5.993, 3.994, 7.841], [5.992, 6.079, 9.355], [3.975, 6.012, 10.732], [0.026, 0.003, 12.162], [1.991, 0.004, 13.602], [1.993, 2.004, 15.003], [0.001, 2.003, 16.433], [0.001, 3.994, 12.135], [1.997, 3.994, 13.565], [1.99, 5.989, 14.992], [-0.002, 5.991, 16.421], [3.969, 0.002, 12.173], [6.0, 0.004, 13.558], [5.997, 1.996, 14.993], [3.994, 1.976, 16.414], [3.994, 3.995, 12.136], [5.993, 3.993, 13.562], [6.0, 5.997, 14.977], [3.997, 6.019, 16.389], [7.99, 7.987, 17.79], [1.995, 7.961, 19.107], [2.011, 1.988, 20.464], [-0.001, 1.996, 21.886], [7.944, 7.937, 23.179], [1.97, 7.866, 24.477], [1.984, 2.018, 25.929], [7.873, 1.993, 27.388], [7.992, 4.002, 17.798], [1.97, 4.026, 19.142], [1.984, 6.004, 20.479], [7.958, 6.001, 21.797], [0.003, 4.055, 23.177], [1.974, 4.123, 24.481], [1.989, 5.973, 25.928], [7.986, 5.992, 27.274], [3.994, 7.981, 17.79], [5.994, 7.972, 19.1], [5.979, 2.002, 20.461], [3.996, 2.0, 21.831], [4.044, 7.963, 23.153], [6.022, 7.978, 24.581], [6.008, 1.966, 25.942], [4.113, 1.966, 27.344], [3.992, 4.009, 17.798], [6.019, 4.018, 19.118], [6.002, 5.994, 20.43], [4.022, 5.996, 21.745], [3.992, 4.029, 23.151], [6.018, 4.005, 24.587], [6.001, 6.021, 25.937], [3.998, 6.017, 27.232], [7.973, 7.959, 28.649], [2.004, 7.957, 29.939], [2.023, 1.994, 31.283], [-0.002, 1.993, 32.679], [7.962, 4.021, 28.646], [1.979, 4.022, 29.949], [1.996, 5.991, 31.305], [7.998, 5.993, 32.651], [4.013, 7.954, 28.627], [5.987, 7.926, 29.974], [5.968, 1.992, 31.283], [3.997, 2.0, 32.67], [4.024, 4.025, 28.626], [6.013, 4.051, 30.0], [5.994, 5.992, 31.355], [3.988, 5.987, 32.643]]}, "run_times": ["r²SCAN+rVV10 relaxation of a strained layer in VASP, 2 runs (32 atoms): 1,032 to 2,131 s each on 16 vCPUs (AMD EPYC, Intel Xeon).", "r²SCAN and HSE06 levels of a strained layer in VASP, 2 runs (32 atoms): 763 to 4,254 s each on 16 vCPUs (AMD EPYC, Intel Xeon).", "r²SCAN levels of a strained layer, without and with spin–orbit coupling, in VASP, 2 runs (32 atoms): 593 to 918 s each on 16 vCPUs (AMD EPYC, Intel Xeon).", "r²SCAN relaxation of the superlattice in VASP (96 atoms): 3,453 s on 60 vCPUs (AMD EPYC)."]}